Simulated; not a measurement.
{"formula": "Sc12Co6Bi", "space_group": "Im-3", "property": "magnetic ground state among collinear orders", "method": {"name": "r²SCAN", "program": "dft", "known_error": "On metals of V to Ni other than oxides and halides in our tests, it told rightly whether a magnet has a net moment or is an antiferromagnet in 82 of 96, made strong magnets' net moments 14% too large on average, and gave moments to 13 of 22 that have no magnetic order. Its competing phases and elements may have used any of our builds. Put on one zero, their energies agreed within 0.13 meV per atom in nine of ten, but about one magnetic run in fifty ended in another state."}, "notes": ["The values leave out spin–orbit coupling.", "r²SCAN puts the magnetic metals Cr, Fe and Co too low in energy beside many of their compounds, so one that has been made can seem unstable, most of all where that element is among its competing phases."], "caution": "Some of these results are doubtful; see the notes after them.", "values": {"magnetic_order": "none", "kind_of_order_is_decided_in_this_method": false, "net_moment_μB_per_formula_unit": 0.0, "list_of_orders": [{"order": "spins opposed in 1/3 of the Co–Co pairs at 3.60 Å (0.3 μB on Co)", "energy_meV_per_magnetic_atom": -0.2}, {"order": "parallel spins on Co (0.5 μB on Co)", "energy_meV_per_magnetic_atom": 0}, {"order": "no moments", "energy_meV_per_magnetic_atom": 2.2}]}, "structure": {"cell": {"a": 9.005}, "sites": [["Sc", "24g", 0, 0.2023, 0.3006], ["Co", "12e", 0.1176, 0, 0.5], ["Bi", "2a", 0, 0, 0]], "relaxed_in": "r²SCAN", "starting_structure": "a calculated one from the Alexandria database"}, "ground_state": {"method": "r²SCAN", "program": "dft", "energy_above_hull_meV_per_atom": 38}, "notes_on_the_results": {"notes": ["By their coarse meshes of k-points, the list's energies can be several meV off.", "The magnetic order is undecided, since the lowest states are too close to rank with confidence. One of them has a net moment of 0.5 μB per formula unit, and the values are for another.", "This is the lowest state found from ten collinear starts. The list's distances and energies, per Co, are from rougher runs with fewer k-points, on the structure relaxed from parallel spins. With the two compared states relaxed and with the full k-points, this state lies 1.5 meV per Co below the state whose large Co spins are parallel."]}}